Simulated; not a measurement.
{"formula": "CaO", "space_group": "Fm-3m", "property": "the gap's shift by zero-point motion and by warming, and its slope", "method": {"name": "the gap with temperature, starting from the crystal as relaxed in r²SCAN", "program": "VASP 6.6.1; our DFT code; the learned potential PET-OMAD; the learned potential PET-MAD", "settings": {"functional": "r2SCAN"}, "run_in": "r²SCAN", "by_quantity": ["band gap: r²SCAN's gap plus its shift to 300 K, by r²SCAN's harmonic phonons, and in part a learned potential's expansion of a structure that it relaxed and DFT didn't", "slope of the gap with temperature, zero-point shift of the gap: r²SCAN's harmonic phonons, and in part a learned potential's expansion of a structure that it relaxed and DFT didn't"], "in_general": "Second-order perturbation theory (Allen, Heine and Cardona, non-adiabatic) shifts the ground state's band edges by PBEsol's or r²SCAN's harmonic phonons, corrected for long polar waves. Thermal expansion comes from a learned potential, which relaxes the crystal itself, and its effect from the ground state's method. Anharmonicity, spin–orbit coupling and excitons are omitted. PBE's zero-point shifts mostly lie within 25% of measured ones (Miglio and others, 2020), and slopes are usually too gentle. A run that names no functional takes r²SCAN where the tool allows that for the crystal, and otherwise PBEsol. In our tests on 15 crystals, r²SCAN's zero-point shifts were 40% over measured ones at the median. PBEsol's shifts are ABINIT's or Quantum ESPRESSO 7.5's, with our own pseudopotentials. r²SCAN's are VASP's, from displaced supercells. Our scripts join the sums and work out α, the expansion, supercells' force constants and, outside ABINIT, the longest waves."}, "caution": "Some of these results are doubtful; see the notes after them.", "values": {"zero-point_shift_of_the_gap_with_r²SCAN's_phonons_in_meV": -373, "shift_of_the_gap_at_300_K_from_the_static_crystal's_with_r²SCAN's_phonons_in_meV": -398, "change_of_the_gap_with_temperature_near_300_K_with_r²SCAN's_phonons_in_meV/K": -0.264, "change_of_the_gap_with_temperature_near_300_K_at_a_fixed_lattice_with_r²SCAN's_phonons_in_meV/K": -0.269, "zero-point_shift_of_the_gap_at_a_fixed_lattice_with_r²SCAN's_phonons_in_meV": -375, "shift_of_the_gap_at_300_K_at_a_fixed_lattice_with_r²SCAN's_phonons_in_meV": -401, "band_gap_at_300_K_with_r²SCAN's_phonons_in_eV": 3.8, "Fröhlich_coupling_α_of_the_more_strongly_coupled_carrier_with_r²SCAN's_phonons": 3.5}, "structure": {"cell": {"a": 4.795}, "sites": [["Ca", "4a", 0, 0, 0], ["O", "4b", 0.5, 0.5, 0.5]], "relaxed_in": "r²SCAN", "starting_structure": "a measured one from the Crystallography Open Database"}, "notes_on_the_results": {"notes": ["The gap with temperature, by the non-adiabatic theory of Allen, Heine and Cardona in VASP, with r²SCAN's electrons and harmonic phonons in the ground state's own cell. Between the ground state's band edges this calculation has a gap of 4.21 eV.", "At a fixed lattice, zero-point motion moves the valence edge (at Γ) by +231 meV and the conduction edge (at X) by −144, and so the gap by −375. At 300 K these are +256, −144 and −401 meV.", "For comparison, the long-range field of polar phonons alone would bind a hole by 243 meV (α = 3.5, with ⟨√m⟩² = 1.4 electron masses), and an electron by 163 meV (α = 2.3, with ⟨√m⟩² = 0.61 electron masses). That is Fröhlich's αħω, with ε∞ = 3.5, ε₀ = 14.2 and a mean polar phonon of 70 meV. The Born charges and ε∞ are by perturbation theory in our DFT code, with r²SCAN.", "The phonons' mean energy is 36 meV. The atoms' root mean square displacements along one axis at 0 and 300 K are, in pm: O 5.8 and 7.8; Ca 4.4 and 7.1.", "The thermal expansion is by the quasi-harmonic approximation to first order, in the learned potential PET-OMAD, on a structure that the potential relaxed and DFT didn't. Put on the ground state's own cell, it changes the volume by +0.84% at 0 K and +1.47% at 300 K. In r²SCAN that moves the gap by +2 and +3 meV, with a slope of +0.005 meV/K near 300 K. A second learned potential, PET-MAD, gives its own expansion, likewise of a structure that it relaxed, by which the gap in r²SCAN moves by +2 and +3 meV, with a slope of +0.005 meV/K. Such potentials' expansions are typically 10 to 20% off measurement.", "In all, the gap lies −373 meV from the static crystal's at 0 K, and −398 meV at 300 K. Near 300 K it changes by −0.264 meV/K: −0.269 by vibrations and +0.005 by expansion. With r²SCAN's static gap of 4.20 eV, that leaves 3.80 eV at 300 K.", "The phonons were calculated in one supercell, of 54 atoms and with one wave vector for its electrons, and interpolated to a mesh of 36×36×36, with a correction for longer polar waves. Halving that mesh moves the shifts at 0 and 300 K by 4 and 10 meV, and the slope by 0.06 meV/K. The sum's broadening, of 20 meV, makes the polar phonons' part of the slope a tenth or two too steep."], "on_the_method": {"caveats": ["A second learned potential, PET-MAD, gives its own expansion, likewise of a structure that it relaxed, by which the gap in r²SCAN moves by +2 and +3 meV, with a slope of +0.005 meV/K. Such potentials' expansions are typically 10 to 20% off measurement."]}}, "run_times": {"this_calculation": ["Our DFT code, r²SCAN single point, 8 runs (2 atoms): from 1 s (11×11×11 k-mesh) to 3 s (7×7×7 k-mesh) on 4 vCPUs (Intel Xeon), summing to 10 s.", "Our DFT code, r²SCAN DFPT permittivity and Born charges with their ground state (2 atoms, 7×7×7 k-mesh, 8×8×8 k-mesh for the field's response in a reduced basis): 10 s on 4 vCPUs (Intel Xeon).", "The learned potential PET-OMAD, relaxation, and quasi-harmonic phonons in supercells (2-atom unit cell): 26 s on 4 vCPUs (AMD EPYC).", "Our DFT code, r²SCAN single point with band energies, 7 runs (2 atoms, 7×7×7 k-mesh, bands at 48 k-points): 1 s each on 4 vCPUs (Intel Xeon), summing to 7 s.", "The learned potential PET-MAD, relaxation, and quasi-harmonic phonons in supercells (2-atom unit cell): 35 s on 4 vCPUs (AMD EPYC)."]}}